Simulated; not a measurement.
{"formula": "CuHfSnS3", "space_group": "Pmma", "property": "Bader charges", "method": {"name": "r²SCAN+rVV10, with Bader's analysis of the density", "program": "our DFT code", "known_error": "In our tests on over 100 crystals, our DFT code's and VASP's mean charges of an element differed by 0.01 e in the median, and by about 0.3 e at most, in perchlorates, where our DFT code's match a calculation with all the electrons."}, "notes": ["A Bader charge is not an oxidation state: in a salt it's usually smaller, and in an alloy it also counts how the atoms share the space.", "Our own script averages the atoms' charges, and gives any maximum of the density on a bond between two like atoms of a non-metal or metalloid to those atoms.", "Electrons between the atoms, as in an electride, count as an atom's unless the density has a maximum there.", "The values leave out spin–orbit coupling."], "structure": {"cell": {"a": 9.646, "b": 3.553, "c": 7.396}, "sites": [["Cu", "2e", 0.25, 0, 0.0911], ["Hf", "2b", 0, 0.5, 0], ["Sn", "2e", 0.25, 0, 0.4986], ["S", "2f", 0.25, 0.5, 0.8915], ["S", "4i", 0.0441, 0, 0.2425]], "relaxed_in": "r²SCAN+rVV10", "starting_structure": "a calculated one from the Alexandria database"}, "values": {"mean_charges_e": {"Cu": 0.42, "Hf": 2.14, "Sn": 0.73, "S": -1.1}, "mean_basin_volumes_Å3": {"Cu": 12.1, "Hf": 12.1, "Sn": 29.2, "S": 24.5}}, "ground_state": {"method": "r²SCAN+rVV10", "program": "our DFT code", "energy_above_hull_meV_per_atom": 106, "magnetic_order": "none"}, "notes_on_the_results": {"notes": ["The remaining notes are on the crystal's structure and ground state.", "The crystal's relaxation began in space group P2_1/m with 12 atoms in the primitive cell, and ended within 0.03 Å of the higher symmetry of space group Pmma."]}, "run_times": {"this_property": ["Our DFT code, r²SCAN+rVV10 single point with Bader charges (12 atoms, 352 k-points): 19 s on 16 vCPUs (AMD EPYC)."]}}